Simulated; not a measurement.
{"material": "amorphous La₀.₇Zr₀.₃O₁.₆₅ on 4H-SiC", "family": "amorphous insulators on GaN and silicon carbide", "design": {"channel": "4H-SiC", "host": "La", "guest": "Zr", "share": 0.3, "nitrogen": 0}, "what": "one cell of amorphous La₀.₇Zr₀.₃O₁.₆₅", "formula": "La26Zr11O61", "method": "Quenched from the melt with the learned potential PET-MAD, which also gave the vibrations, and relaxed with its cell in r²SCAN (our DFT code). The gap with vibrations is from one snapshot, so its difference from the gap at rest is noisy. A gap is at Γ. It passes over one filled level for every 20 anions, and up to as many empty ones that are spread over fewer than ten atoms. The optical permittivity is from r²SCAN in VASP.", "check_against_measurements": {"summary": "Barriers for holes were compared with 18 photoemission values from three groups, mostly of simple oxides on GaN. A change of insulator within one group's values was 0.63 eV off, against 1.03 eV for predicting no change, but among the metal oxides alone it was hardly better than predicting no change. Barriers for electrons failed the same check (1.6 eV off, no better than no change), and oxynitrides, the interface's own dipole and the other properties are unchecked.", "properties": {"barrier for holes": {"bar": "missed, with an error in a change of 0.63 eV, where 0.5 was allowed and predicting no change gives 1.03", "least_change_taken_as_resolved": "0.65 eV"}}, "failed": {"barrier for electrons": "an error in a change of 1.63 eV, against a bar of 0.50 and 1.60 for predicting no change"}}, "known_limit": "Against 12 measured cases on GaN and SiC, ten of this method's conduction edges were within about 0.8 eV, as often high as low. MgO's was about 3 eV too low, and that of an oxide of Al and Ti 1.5 eV too high. So a change in the barrier for electrons between insulators was no better than predicting none.", "caveats": ["By our own rule, a cell is partly crystallised if its cations' strongest Bragg peak is over half a perfect crystal's. Glassy ones have 0.15 to 0.4 of it, and some lie between.", "The hybrid's gaps of these glasses can miss those of real films by about 2 eV either way. Silica's is 9.9 eV against a measured 8.9 (Afanas'ev and Stesmans, 2000), and MgO's barriers on GaN are 2.3 eV for holes and 0.1 for electrons, against a measured 1.2 and 2.8 (Supardan and colleagues, 2019)."], "quench_ps": 13.8, "partly_crystallised": true, "density_g_cm3": 6.077, "optical_permittivity_zz": 4.352, "gap_ev": {"r2scan": 4.296, "hse06": 5.371, "dielectric_dependent_pbe0": 5.941, "dielectric_dependent_pbe0_with_vibrations": 5.683}, "cations": {"La": {"anions_around": 7.0, "median_bond_angstrom": 2.491}, "Zr": {"anions_around": 6.0, "median_bond_angstrom": 2.104}}, "largest_force_left_ev_angstrom": 0.043, "structure_from_learned_potential": {"lattice_angstrom": [[11.52, 0.0, 0.0], [0.0, 11.52, 0.0], [0.0, 0.0, 11.52]], "sites_fractional": [["O", 0.8072, 0.4401, 0.623], ["O", 0.5005, 0.8522, 0.7884], ["O", 0.1047, 0.1902, 0.0285], ["O", 0.6187, 0.2058, 0.088], ["La", 0.2856, 0.5015, 0.4871], ["Zr", 0.6699, 0.5846, 0.3306], ["O", 0.1495, 0.8438, 0.8715], ["La", 0.1218, 0.694, 0.7207], ["La", 0.7845, 0.8755, 0.1798], ["O", 0.7451, 0.1951, 0.8258], ["O", 0.5431, 0.5872, 0.4531], ["La", 0.4029, 0.4815, 0.7843], ["O", 0.9594, 0.8137, 0.6838], ["O", 0.9932, 0.2906, 0.785], ["O", 0.2342, 0.3625, 0.8093], ["La", 0.9111, 0.1935, 0.9592], ["Zr", 0.6385, 0.4438, 0.551], ["O", 0.5661, 0.9824, 0.2282], ["La", 0.0904, 0.4658, 0.9233], ["Zr", 0.5998, 0.7798, 0.9224], ["O", 0.7201, 0.7516, 0.7833], ["O", 0.3199, 0.3943, 0.3189], ["La", 0.2678, 0.0779, 0.4466], ["O", 0.4635, 0.1694, 0.4272], ["Zr", 0.264, 0.79, 0.5009], ["La", 0.4489, 0.7994, 0.2449], ["Zr", 0.4785, 0.2288, 0.6089], ["O", 0.5991, 0.5385, 0.7008], ["La", 0.9599, 0.0932, 0.3585], ["O", 0.1392, 0.9045, 0.4124], ["O", 0.8915, 0.7308, 0.0855], ["O", 0.1874, 0.1199, 0.7995], ["O", 0.0778, 0.4967, 0.2896], ["La", 0.8546, 0.2418, 0.6297], ["La", 0.3073, 0.7487, 0.9691], ["La", 0.7728, 0.5386, 0.8093], ["Zr", 0.6023, 0.2585, 0.9168], ["O", 0.2394, 0.8416, 0.1486], ["La", 0.5499, 0.7226, 0.6258], ["O", 0.9125, 0.2993, 0.3904], ["O", 0.8312, 0.5233, 0.2727], ["Zr", 0.4965, 0.0436, 0.0706], ["La", 0.7814, 0.3351, 0.2151], ["La", 0.0446, 0.9962, 0.7107], ["La", 0.8972, 0.7997, 0.8972], ["O", 0.2754, 0.6998, 0.3417], ["O", 0.6501, 0.7436, 0.2638], ["O", 0.4745, 0.2696, 0.7846], ["O", 0.6633, 0.3928, 0.384], ["O", 0.5235, 0.0574, 0.6394], ["O", 0.1264, 0.6661, 0.523], ["O", 0.4874, 0.8565, 0.0449], ["O", 0.4073, 0.8912, 0.4377], ["O", 0.956, 0.0056, 0.9045], ["O", 0.2165, 0.3926, 0.07], ["La", 0.5971, 0.007, 0.4338], ["La", 0.1329, 0.9892, 0.0285], ["O", 0.8414, 0.0382, 0.6343], ["O", 0.3311, 0.018, 0.975], ["Zr", 0.1086, 0.8143, 0.2692], ["O", 0.4492, 0.4036, 0.5771], ["O", 0.2313, 0.9101, 0.6305], ["O", 0.4784, 0.6364, 0.8985], ["O", 0.8011, 0.9595, 0.3686], ["Zr", 0.9615, 0.5914, 0.1674], ["O", 0.6873, 0.6413, 0.9908], ["O", 0.7721, 0.6237, 0.4781], ["O", 0.4308, 0.6309, 0.1233], ["O", 0.6017, 0.4743, 0.1925], ["O", 0.9672, 0.6054, 0.8334], ["O", 0.0593, 0.1512, 0.5725], ["O", 0.462, 0.3905, 0.9756], ["O", 0.2389, 0.595, 0.8548], ["O", 0.1306, 0.4092, 0.5752], ["O", 0.5439, 0.0817, 0.9044], ["O", 0.391, 0.1648, 0.1433], ["La", 0.0929, 0.3015, 0.2071], ["La", 0.2644, 0.5447, 0.1919], ["O", 0.302, 0.1935, 0.6094], ["O", 0.65, 0.2682, 0.5875], ["O", 0.9037, 0.1807, 0.1747], ["O", 0.7252, 0.8982, 0.975], ["La", 0.3622, 0.0058, 0.7694], ["O", 0.691, 0.4105, 0.9476], ["La", 0.6842, 0.9979, 0.7546], ["La", 0.4814, 0.2958, 0.2648], ["Zr", 0.1498, 0.2653, 0.6846], ["La", 0.9558, 0.4998, 0.4532], ["O", 0.9715, 0.7142, 0.3112], ["O", 0.3451, 0.6714, 0.6108], ["O", 0.1483, 0.1428, 0.3123], ["O", 0.6668, 0.8681, 0.5601], ["La", 0.2969, 0.2373, 0.9618], ["O", 0.1151, 0.6296, 0.0838], ["O", 0.9469, 0.4251, 0.0825], ["Zr", 0.559, 0.5285, 0.0337], ["La", 0.851, 0.8112, 0.511], ["O", 0.0092, 0.9371, 0.1986]]}, "structure_after_r2scan": {"lattice_angstrom": [[11.363, 0.151, -0.189], [0.151, 11.914, -0.573], [-0.189, -0.573, 11.317]], "sites_fractional": [["O", 0.8067, 0.4383, 0.6281], ["O", 0.4816, 0.8291, 0.81], ["O", 0.1236, 0.1923, 0.0159], ["O", 0.6337, 0.2587, 0.1261], ["La", 0.2922, 0.5057, 0.492], ["Zr", 0.6586, 0.5949, 0.3493], ["O", 0.1195, 0.8456, 0.8952], ["La", 0.1318, 0.7035, 0.7066], ["La", 0.7897, 0.8317, 0.1895], ["O", 0.7413, 0.1995, 0.8461], ["O", 0.5412, 0.5761, 0.4765], ["La", 0.4271, 0.4823, 0.8092], ["O", 0.959, 0.8225, 0.6827], ["O", 0.011, 0.2942, 0.7735], ["O", 0.2512, 0.3578, 0.7895], ["La", 0.9246, 0.224, 0.953], ["Zr", 0.6337, 0.4369, 0.5569], ["O", 0.5015, 0.9884, 0.2537], ["La", 0.1007, 0.4701, 0.8894], ["Zr", 0.6084, 0.7782, 0.9434], ["O", 0.7239, 0.7419, 0.8021], ["O", 0.3005, 0.403, 0.3075], ["La", 0.3272, 0.0764, 0.3637], ["O", 0.4922, 0.1829, 0.4208], ["Zr", 0.2604, 0.8036, 0.4832], ["La", 0.458, 0.7898, 0.2322], ["Zr", 0.4824, 0.227, 0.6108], ["O", 0.6016, 0.5441, 0.7003], ["La", 0.9751, 0.0835, 0.3587], ["O", 0.1099, 0.8753, 0.4028], ["O", 0.8578, 0.6608, 0.0255], ["O", 0.2114, 0.1232, 0.7739], ["O", 0.9805, 0.4488, 0.2824], ["La", 0.8544, 0.2379, 0.6246], ["La", 0.308, 0.7843, 0.9521], ["La", 0.779, 0.5448, 0.8213], ["Zr", 0.6067, 0.2747, 0.9444], ["O", 0.2379, 0.8593, 0.1537], ["La", 0.5597, 0.7244, 0.6325], ["O", 0.8873, 0.2587, 0.4189], ["O", 0.7534, 0.5297, 0.1962], ["Zr", 0.4651, 0.0398, 0.076], ["La", 0.8073, 0.3255, 0.2423], ["La", 0.0416, 0.003, 0.7123], ["La", 0.9155, 0.8037, 0.9005], ["O", 0.2672, 0.6993, 0.325], ["O", 0.6414, 0.7677, 0.3519], ["O", 0.4878, 0.28, 0.7962], ["O", 0.6654, 0.4082, 0.377], ["O", 0.5372, 0.0637, 0.6495], ["O", 0.1017, 0.6251, 0.5149], ["O", 0.4817, 0.8704, 0.0467], ["O", 0.3948, 0.8979, 0.4518], ["O", 0.9386, 0.0232, 0.8926], ["O", 0.2191, 0.3955, 0.0481], ["La", 0.6183, 0.9899, 0.4503], ["La", 0.1169, 0.0068, 0.056], ["O", 0.8371, 0.0466, 0.6415], ["O", 0.319, 0.0134, 0.9672], ["Zr", 0.1037, 0.7831, 0.2369], ["O", 0.4468, 0.3974, 0.5881], ["O", 0.2173, 0.8875, 0.6492], ["O", 0.5792, 0.6066, 0.9128], ["O", 0.808, 0.9584, 0.3698], ["Zr", 0.9337, 0.566, 0.1488], ["O", 0.6312, 0.7159, 0.1131], ["O", 0.7936, 0.6163, 0.475], ["O", 0.4019, 0.6569, 0.0644], ["O", 0.5165, 0.5416, 0.2315], ["O", 0.9817, 0.6061, 0.7979], ["O", 0.0511, 0.1398, 0.5644], ["O", 0.4769, 0.41, 0.0076], ["O", 0.2563, 0.6018, 0.8373], ["O", 0.1416, 0.3855, 0.5534], ["O", 0.5367, 0.1068, 0.9401], ["O", 0.3752, 0.1744, 0.1616], ["La", 0.1246, 0.3028, 0.2005], ["La", 0.2997, 0.5417, 0.1631], ["O", 0.3124, 0.1713, 0.5712], ["O", 0.6506, 0.2705, 0.5855], ["O", 0.9361, 0.1873, 0.167], ["O", 0.7343, 0.8919, 0.9954], ["La", 0.3694, 0.997, 0.7425], ["O", 0.7057, 0.4195, 0.9622], ["La", 0.7117, 0.006, 0.7783], ["La", 0.4915, 0.3165, 0.2707], ["Zr", 0.1663, 0.252, 0.6551], ["La", 0.9629, 0.4841, 0.4914], ["O", 0.9346, 0.713, 0.2785], ["O", 0.3372, 0.688, 0.5864], ["O", 0.1524, 0.1188, 0.2722], ["O", 0.6819, 0.8676, 0.5888], ["La", 0.303, 0.2367, 0.9424], ["O", 0.103, 0.6294, 0.1253], ["O", 0.9617, 0.4219, 0.0353], ["Zr", 0.6002, 0.5399, 0.0699], ["La", 0.8628, 0.8003, 0.4992], ["O", 0.9904, 0.8922, 0.1553]]}, "run_times": ["r²SCAN and HSE06 on the channel's crystal in our DFT code (8 atoms): 8 s on 16 vCPUs (Intel Xeon).", "melt, quench and vibrations of the glass with PET-MAD, 6 runs (98 atoms): 1,840 to 1,894 s each on 4 vCPUs (AMD EPYC).", "r²SCAN relaxation of the glass in our DFT code, 6 runs (98 atoms): 285 to 915 s each on 16 vCPUs (AMD EPYC, Intel Xeon).", "levels of the glass in our DFT code, once with HSE06 and twice with dielectric-dependent PBE0, 6 runs (98 atoms): 290 to 583 s each on 16 vCPUs (AMD EPYC).", "melt and quench of the insulator on the channel with PET-MAD, 10 runs (270 atoms): 706 to 1,372 s each on 16 vCPUs (AMD EPYC, Intel Xeon).", "r²SCAN relaxation of the stack in our DFT code, 10 runs (366 atoms): 257 to 674 s each on 16 vCPUs (Intel Xeon)."]}